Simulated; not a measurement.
{"fragment": "CH3CHCH2", "formula": "C3H6", "face": "Rh(111)", "about": "Part of a network of reactions for the thermal atomic layer deposition of Rh on itself. The slab was cut from the crystal at rev-vdW-DF2's lattice (a = 3.811 Å), and is 6.6 Å thick, with its lowest 50% of atoms held. In rev-vdW-DF2's tests of this slab with Cl, CO and an adatom, a finer k-mesh than the energies' moved an energy of adsorption by up to 0.01 eV (0.6%), a wider cell (where the site was the same) by 0.04 eV (2.1%), and more held layers by 0.06 eV (3.0%), where the percentages are of those energies' mean size. The clean slab has no moment in rev-vdW-DF2, but r²SCAN+rVV10 has a magnetic state that is 3 meV an atom lower, which isn't used.", "method": "Plane-wave PAW DFT. rev-vdW-DF2 made the structures and vibrations, from starts that learned potentials proposed, and r²SCAN+rVV10, optB88-vdW and RPBE are single points on those structures. optB88-vdW is close kin to rev-vdW-DF2, so their agreement shows little, and RPBE has no dispersion, so it binds large fragments too weakly. A star marks what is adsorbed. Each fragment is alone in its cell on a clean face, where a film that grows is crowded and rough. Energies are electronic, with no zero-point energy unless they say so. The slab is Rh64, with its lowest 32 atoms held, in a cell of 1.01 nm² by 22.5 Å, with a dipole correction. Its k-mesh is 2×2 shifted for structures and 3×3 shifted for energies, which are extrapolated from a Gaussian smearing of 0.2 eV. Each energy had a search for lower electronic states. rev-vdW-DF2's also tested for a magnet, and the other methods have spin only where it found one. Free molecules and solids were relaxed in rev-vdW-DF2 too, in cells and meshes of their own, and each method has one cutoff for them and the slab. Atoms count as bonded within 1.22 times the sum of their covalent radii plus 0.1 Å, and hollows of different stacking aren't told apart. Wavenumbers are with the slab held still, so by the reduced mass the stretch of a bond to one of its atoms is too low, by up to about half where that atom is much the lighter.", "search": "The learned potential PET-MAD relaxed 48 starts, which were made by docking it at random sites. It then tried 32 changes to the lowest. Another learned potential relaxed 96 more starts. DFT relaxed 5 of the proposed structures.", "known_errors": ["Against 9 binding energies of H, O and small molecules on Ru, Rh and Ir, derived from measurements, the mean absolute error was 0.33 eV (29% of the mean size) in rev-vdW-DF2, 0.49 (43%) in r²SCAN+rVV10, 0.33 (29%) in optB88-vdW and 0.29 (25%) in RPBE. In rev-vdW-DF2, all of them were too strong. RPBE's error is mostly that of NH₃ and two alkanes, which it binds too weakly or not at all. In rev-vdW-DF2, 7 differences between them of over 0.2 eV (0.61 on average) were 25% off, and 100% had the right sign. So rev-vdW-DF2 missed our pass mark (0.2 eV and 25%, with differences under 50% off and 85% right in sign). Trends between faces are barely tested. No measured case had a halogen, a precursor or a large ligand, or was on Mo or a compound.", "A random 75 early fragments were searched again, about three times as hard and from another seed. In rev-vdW-DF2 that found a state over 0.1 eV lower (3% of a mean formation energy) in 6 of them, by at most 0.8 eV. The larger ones among them had had about 50 to 65 starts on PET-MAD, where later ones have 112."], "adsorption_energy_eV": {"reaction": "CH3CHCH2(g) → CH3CHCH2*", "rev-vdW-DF2": -1.27, "r²SCAN+rVV10": -1.54, "optB88-vdW": -1.26, "RPBE": -0.29, "range": "1.25 eV, 115% of their mean size (0.28 eV without RPBE)", "signs": "agree"}, "formation_energy_eV": {"reaction": "3 CH4(g) → CH3CHCH2* + 3 H2(g)", "rev-vdW-DF2": 1.56, "r²SCAN+rVV10": 1.62, "optB88-vdW": 1.54, "RPBE": 2.75, "range": "1.21 eV, 65% of their mean size (0.08 eV without RPBE)", "signs": "agree"}, "desorption": {"about": "Whole, by detailed balance with an ideal gas, assuming that every collision sticks with no barrier, on 15 sites a nm². It may react sooner. The adsorbate's atoms vibrate harmonically on a rigid slab, with imaginary modes and those under 50 cm⁻¹ raised to that, which understates the entropy of what is loosely bound.", "°C": [200, 300, 400], "rev-vdW-DF2_zero_point_change_on_adsorbing_eV": 0.02, "free_energy_of_adsorption_at_10_Pa_eV": {"rev-vdW-DF2": [-0.01, 0.25, 0.5], "r²SCAN+rVV10": [-0.28, -0.03, 0.23], "optB88-vdW": [0.0, 0.26, 0.51]}, "log10_rate_constant_per_s": {"rev-vdW-DF2": [4.0, 6.2, 7.8], "r²SCAN+rVV10": [1.1, 3.8, 5.7], "optB88-vdW": [4.1, 6.3, 7.8], "range": [3.0, 2.5, 2.1]}, "unbound_at_this_structure_or_too_weakly_bound_for_a_rate_in": ["RPBE"]}, "in_rev-vdW-DF2": {"bonded": "C to 1 Rh (×2)", "bonds_to_the_slab_Å": {"C1–Rh(s)": [2.18], "C4–Rh(s)": [2.17]}, "own_bonds_Å": {"C1–H2": 1.1, "C1–H3": 1.1, "C1–C4": 1.42, "C4–H5": 1.1, "C4–C6": 1.5, "C6–H7": 1.1, "C6–H8": 1.11, "C6–H9": 1.11}, "bader_charge_e": -0.01, "bader_charges_e": {"C1": -0.12, "H2": 0.04, "H3": 0.04, "C4": -0.06, "H5": 0.03, "C6": 0.02, "H7": 0.01, "H8": 0.01, "H9": 0.02}, "work_function_eV": {"clean": 5.43, "with_it": 4.73}, "d_band_centre_of_the_bonded_atoms_when_clean_eV": -1.77, "largest_move_of_a_slab_atom_Å": 0.24, "wavenumbers_cm-1": "60 69 89 181 237 324 397 423 725 855 877 923 940 996 1145 1192 1337 1355 1392 1414 1447 2853 2922 2965 2979 3000 3044", "poses_and_their_eV_above_it_on_the_structures_mesh": [["C to 3 Rh; C to 1 Rh", -0.01], ["C to 1 Rh (×2)", 0.0], ["C to 3 Rh; C to 1 Rh", 0.07]], "structure_Å": "C1 0.00 0.00 2.22; H2 0.92 -0.54 2.49; H3 -0.92 -0.58 2.37; C4 -0.03 1.41 2.35; H5 -1.02 1.87 2.51; C6 1.12 2.19 2.91; H7 2.08 1.67 2.75; H8 1.20 3.20 2.47; H9 0.98 2.33 4.00; Rh(s) 0.06 0.89 0.24"}, "run_times": ["a search for a fragment's poses with the learned potential PET-MAD (73 atoms): 156 s on 16 vCPUs (AMD EPYC).", "relaxations with a learned potential, and not DFT (73 atoms): 14 s on one shared H100.", "rev-vdW-DF2 relaxation of a slab, 6 runs (64 to 73 atoms): 27 to 164 s each on 16 vCPUs (AMD EPYC).", "rev-vdW-DF2 single point on a slab, with a search for lower electronic states, 4 runs (64 to 73 atoms): 21 to 314 s each on 16 vCPUs (AMD EPYC).", "r²SCAN+rVV10 single point on a slab, with a search for lower electronic states, 2 runs (64 to 73 atoms): 103 to 126 s each on 16 vCPUs (AMD EPYC).", "optB88-vdW single point on a slab, with a search for lower electronic states, 2 runs (64 to 73 atoms): 43 s each on 16 vCPUs (AMD EPYC).", "RPBE single point on a slab, with a search for lower electronic states, 2 runs (64 to 73 atoms): 26 to 35 s each on 16 vCPUs (AMD EPYC).", "rev-vdW-DF2 force constants of an adsorbate by finite differences in the DFT code, 2 runs (73 atoms): 271 to 356 s each on 16 vCPUs (AMD EPYC)."]}